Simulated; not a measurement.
{"title": "Selective deposition: HfCp(OMe)₃ [(cyclopentadienyl)trimethoxohafnium] on a layer of the inhibitor aniline on bare Ru(0001)", "layer": {"each_molecule_binds_by": "aniline → C₆H₆N* + ½ H₂", "molecules_in_the_full_cell": 3, "molecules_per_nm2": 1.9, "note": "The layer is taken as given here, whether or not it would form and last at a process's temperature."}, "notation": "A star marks what is bound to the surface, and an inhibitor's group is written as its formula in square brackets.", "series": [{"series": "Selective deposition: HfCp(OMe)₃ [(cyclopentadienyl)trimethoxohafnium] on a layer of aniline on each surface", "what_changes": "the surface"}, {"series": "Selective deposition: each precursor on a layer of aniline on bare Ru(0001)", "what_changes": "the precursor"}, {"series": "Selective deposition: HfCp(OMe)₃ [(cyclopentadienyl)trimethoxohafnium] on a layer of each inhibitor on bare Ru(0001)", "what_changes": "the inhibitor"}], "method": {"slab": "The slab was cut from the bulk crystal, with 4 atomic layers. The lowest 2 are held at the bulk's places. Its pattern was then repeated in a wider cell. Learned potentials proposed the layer's packing. For this record DFT relaxed all but the 50 held atoms of the slab's 139 (Ru₁₀₀C₁₈H₁₈N₃), in a periodic cell of 13.49 by 13.49 Å at 120° (1.57 nm²) that is 27.5 Å high. Those atoms and that height are the full layer's.", "dft": "Plane-wave PAW DFT, with a cutoff of 540 eV (around which the plane waves fade out), a 2×2 mesh of k-points shifted from Γ by 0.5 and 0.5 of a step, Gaussian smearing of 0.2 eV and a dipole correction. Each gas is one molecule in a box, at the same cutoff. Structures were converged on r²SCAN+rVV10's own forces, to 0.05 eV/Å, or at worst 0.1, unless a doubt says otherwise, by our optimiser, in which a learned potential only chooses the next point. Each energy is then a single point with a search for lower electronic states, magnetic ones included. The values in optB88-vdW and rev-vdW-DF2 are such single points on r²SCAN+rVV10's structures, and not those methods' own minima or saddles.", "search": "The structures were proposed by the potential PET-MAD (PET-MAD-S 1.6, learned from r²SCAN without spin), with D3(BJ) added. For binding, the whole precursor was dropped on the layer from up to 32 starts, and the lowest were briefly annealed with the layer. A reaction's own start counts as bound too, unless the potential's way in to it has a hump that would hinder it. A lower start behind such a hump is noted, or listed as a reaction if it binds by over 1.8 eV. Each search's energies count from the lowest, in DFT, of a few forms of the layer alone, among them any lower one that it had itself made. These reactions were searched, unless a note says otherwise: the sort that is fastest on the clean face and up to two others, at the roomiest places that the layer leaves, and the likeliest of a few sorts of attack on the inhibitor. For each, the precursor was lowered into the layer from up to 32 starts, held with its bonds half made, and annealed. The lowest structures were climbed to saddles, or scanned along those bonds. Where the top was low, the precursor was also drawn back out by stages, to look for a higher point on its way in. DFT then converged the best path's top and its products, but didn't follow the path between them. A saddle has a negative curvature in DFT along the reacting bonds, and may have soft unstable motions besides. Where none was reached, the top is a structure that springs held, without the springs' energy, which can lie above or below the true saddle. Where the way in has a top too, the values are for the one whose free energy at 500 K is estimated to be higher, and each rate takes whichever is higher by its own method and temperature. A second learned potential also annealed some of the best structures, and its structure is used where DFT found that clearly lower. A lower pose or path, or another reaction altogether, may exist.", "states": "All of these are r²SCAN+rVV10's, unless a key names another method. An atom's number is its place in the cell, and a bonded neighbour is any atom within about 1.3 times the sum of the covalent radii, which at a saddle can be a mere contact. Energies count from the surface before the step, with any arriving gas far away. The dipole is the whole cell's, and is positive where its positive end is on top. The room above a site is the mean distance to the inhibitors' nearest heavy atom from points 1.5, 3 and 4.5 Å above it, each counted up to 6 Å. Positions are those of the precursor and the atoms that hold it, with the vacuum along +z.", "rates": "Rates are by transition-state theory, from each named method's energies on r²SCAN+rVV10's structures, with a value for each temperature. The spread is the range of the methods' logarithms. rev-vdW-DF2 and optB88-vdW are close kin, so their agreement shows little. Gases are ideal, with their translation, rigid rotation, symmetry number and spin. Estimated vibrations come from a rule of ours, which turns a gas's rigid motions into soft vibrations and is fitted to calculated ones, so their prefactors are only typical ones. On 919 calculated states, most of them outside that fit, it misses the free energy's thermal part by 12% on average (about 13-fold in a rate at 280 °C), and by far more with bulky ligands, so it's shifted to match a like calculated state where there is one. For a bulky precursor that is bonded or reacting on an insulator's layer, that shift instead comes from fits of ours to how tightly its structure is held, made on about 4,000 calculated states. With each face left out in turn, they miss those states' thermal part by 5% on average (about threefold in a rate at 250 °C). They're less sure in the most crowded states, and at a top that is no saddle. On a conductor's layer the same fits are used, and are less sure, since they were made on insulators. They're corrected there by half of their mean miss on the clean face, for that precursor or else for others. Every site is taken to cover 0.2 nm², to match the calculated one, to ignore its neighbours and to trap each molecule that strikes it while it's empty. Desorption follows from that by detailed balance. “At once” marks a constant over kT/h, about 10¹³ s⁻¹, where this theory fails and no spread is given. A reaction's rate is how fast an unreacted site is converted for good, if that were its only reaction. A product can fall back until its by-product leaves, or until a further step uses it up, which is assumed to take a second. Only the time that a site spends unreacted is counted, so a rate can exceed that step's. An H atom that splits off an arriving molecule on a metal is assumed not to return. The rate includes the wait for a molecule, so it can't exceed the collisions, and methods that all reach that limit may still differ on the barrier. Tunnelling, other conformers and a weakly bound molecule's free gliding are left out, so the spread isn't the whole error. These are single steps on an ideal face, and not rates of growth."}, "known_errors": ["This method's transition states missed our check against measurements: r²SCAN+rVV10 put 18 of 19, mostly of small molecules on silicon and metals, lower against the gas than experiments do, and was off by 0.38 eV on average (76% of their mean size, or 3.7 decades in a rate at 250 °C), and rev-vdW-DF2 by 0.30 eV (59%). A second check judged r²SCAN+rVV10's mean errors by pass marks that we fixed beforehand. Its measurements are mostly of small molecules, and its desorptions mostly of weakly bound ones, near 200 K. The 55 free-energy barriers to desorption from metals were 22% off, mostly too high, which passes, but is no better than guessing one value for all (rev-vdW-DF2 was 30% off, mostly too low, and misses). Without Au and Ag r²SCAN+rVV10's error is 32%, which would miss. The 31 on bare oxides and graphite were 18% off, which passes (rev-vdW-DF2 was 29% off, and misses). The 20 prefactors of desorption were 1.5 decades off, mostly too high, which only just passes, but is no better than guessing one value for all. The 16 free-energy barriers to a first reaction on metals were 26% off, mostly too low, which misses (rev-vdW-DF2 was 26% off, mostly too low, and misses). The 14 free-energy barriers to a layer's decomposition on metals were 51% off, mostly too high, which misses, and is no better than guessing one value for all (rev-vdW-DF2 was 50% off, and misses). The worst was four times too high, in a perfect layer that left its fragments no free site, and 3 more layers gave no value. The 10 chances that a precursor reacts at a collision were 4.2 decades off, too high in 8, which misses, and is no better than guessing one value for all (rev-vdW-DF2 was 4.0 decades off, too high in 8, and misses). About half of those references are our estimates from the dose that saturates a face, whereas the calculation is for its best site. The 12 chances that H₂ or CH₄ reacts at a collision with a metal were 1.6 decades off, too high in 12, which passes (rev-vdW-DF2 was 1.0 decades off, too high in 10, and passes). The 43 full layers' densities were 27% off, which misses. On metals the outcome was right for 42 of 43 molecules that react on heating, and 18 of 27 that leave whole, which misses. Another 5 of its slowest cases hadn't ended. No rate was checked for a precursor of Mo, Ru or Hf, on a native oxide, or for any precursor on a layer.", "The layer is one packing in a small periodic cell, on an ideal slab, and a missing molecule repeats in every cell. A real layer has a range of gaps, and boundaries and dirt, and can spread aside to make room. A co-reactant can also change it, as by hydrolysing a silane's remaining ligands. So these numbers don't say whether a real film grows. No barrier in a layer has been checked against a measurement.", "Forty cases on layers were searched again, from another seed and with twice the effort. In r²SCAN+rVV10, 76 bound states moved by 0.06 eV on average (5% of the binding), and three were lower by 0.2 to 0.9 eV. 126 reactions' tops moved by 0.15 eV (13% of their mean distance from the gas's level): 12 were lower by 0.2 to 1.3 eV, and 14 higher by 0.2 to 1.0. So the fastest rate at 250 °C moved over a hundredfold on 17 of 75 faces. Both searches share their potentials and their rules for sites, and can miss the same path.", "Outside the rates, energies are electronic ones, extrapolated to no smearing, with no zero-point, thermal or entropy terms and no spin–orbit coupling. They hold for this slab and coverage, and the slab's size wasn't varied for this case.", "These are calculated steps on ideal slabs, and no forecast of whether or where a film grows, even where the methods agree. A rule that we built on such steps called 22 of 50 published cases of selective deposition rightly (44%), where always saying “no selectivity” gets 25."], "on_the_full_layer": {"the_layer_alone": {"room_above_the_roomiest_site_Å": 3.2, "work_function_eV": 3.72, "dipole_e_Å": 1.22}, "binding": {"value": {"quantity": "adsorption energy of the whole precursor, which is negative where it binds", "eV": {"r²SCAN+rVV10": -1.18, "optB88-vdW": -1.05, "rev-vdW-DF2": -0.8}, "agreement": "The slab's 3 methods with dispersion agree on the sign, and span 0.38 eV, or 32% of r²SCAN+rVV10's value."}, "held_by": "bonding of its Hf to an inhibitor's N, bonding of its O to the face's Ru and hydrogen bonding of its O to an inhibitor's H", "shortest_distances_Å": {"its O to an inhibitor's H": 2.29, "its O to the face's Ru": 2.34, "its Hf to an inhibitor's N": 2.27}, "height_of_its_Hf_above_the_undisturbed_layer's_highest_heavy_atom_Å": 1.7, "bader_charge_of_the_bound_molecule_e": -0.06}, "reactions": [{"sort": "scission of one of its C–H bonds", "equation": "HfCp(OMe)₃ → C₈H₁₃HfO₃* + H*, by C–H scission", "outcome": "DFT converged a saddle, which in the learned potential leads from the whole precursor to the products. On the way in between the inhibitors, the potential found no hump that lay above both its own top of the reaction and a level 1.1 eV under the gas.", "values": [{"quantity": "energy of the saddle, from the layer and the gas apart", "eV": {"r²SCAN+rVV10": -0.69, "optB88-vdW": -0.39, "rev-vdW-DF2": -0.4}, "agreement": "The slab's 3 methods with dispersion agree on the sign, and span 0.30 eV, or 43% of r²SCAN+rVV10's value."}, {"quantity": "barrier, from the bound precursor to the saddle", "eV": {"r²SCAN+rVV10": 0.49, "optB88-vdW": 0.66, "rev-vdW-DF2": 0.4}, "agreement": "The slab's 3 methods with dispersion span 0.26 eV, or 53% of r²SCAN+rVV10's value."}, {"quantity": "that top less the same reaction's on the clean face, each from its own reactants apart, in its own cell and at its own best site, which needn't be the same one", "eV": {"r²SCAN+rVV10": 1.79, "optB88-vdW": 1.42, "rev-vdW-DF2": 1.44}, "agreement": "The slab's 3 methods with dispersion agree on the sign, and span 0.37 eV, or 21% of r²SCAN+rVV10's value."}, {"quantity": "reaction energy with all the products on the surface, from the layer and the gas apart", "eV": {"r²SCAN+rVV10": -1.52, "optB88-vdW": -1.21, "rev-vdW-DF2": -1.21}, "agreement": "The slab's 3 methods with dispersion agree on the sign, and span 0.31 eV, or 20% of r²SCAN+rVV10's value."}], "states": [{"state": "the reaction's top", "energy_eV": -0.69, "lengths_Å": {"C141–H146": 1.43, "H146–Ru77": 1.68, "C141–Ru77": 2.1}, "height_of_its_Hf_above_the_undisturbed_layer's_highest_heavy_atom_Å": 2.2, "bonded_neighbours_Å": {"Ru77": "H146 1.68, C141 2.10, 9 Ru at 2.65 to 2.74", "C141": "C142 1.47, C145 1.47, Ru77 2.10, Ru97 2.48, Ru98 2.48, Hf140 2.62", "H146": "Ru77 1.68"}, "bader_charges_e": {"Ru77": 0.07, "C141": -0.32, "H146": -0.02}, "work_function_eV": 3.3, "dipole_e_Å": 1.57}, {"state": "the products on the surface", "energy_eV": -1.52, "lengths_Å": {"C141–H146": 2.59, "H146–Ru77": 1.77, "C141–Ru77": 2.08}, "height_of_its_Hf_above_the_undisturbed_layer's_highest_heavy_atom_Å": 1.9, "bonded_neighbours_Å": {"Ru77": "H146 1.77, C141 2.08, 9 Ru at 2.63 to 2.80", "C141": "C142 1.46, C145 1.47, Ru77 2.08, Ru97 2.38, Ru98 2.49, Hf140 2.49", "H146": "Ru77 1.77, Ru82 1.86, Ru78 1.94"}, "bader_charges_e": {"Ru77": 0.19, "C141": -0.43, "H146": -0.23}, "work_function_eV": 3.25, "dipole_e_Å": 1.63}], "positions_Å": {"the reaction's top": "Ru77 9.45 0.81 12.42; Ru97 10.79 -1.53 12.34; Ru98 8.10 -1.58 12.35; Hf140 9.31 0.09 16.67; C141 9.44 -0.44 14.10; C142 10.58 -1.06 14.79; C143 10.09 -2.05 15.69; C144 8.70 -2.09 15.62; C145 8.27 -1.10 14.69; H146 9.28 0.98 14.08; H147 11.59 -0.69 14.75; H148 10.71 -2.67 16.34; H149 8.04 -2.74 16.19; H150 7.26 -0.72 14.59; C151 8.06 3.01 16.04; O152 8.23 1.67 16.35; H153 8.07 3.15 14.94; H154 8.86 3.63 16.47; H155 7.10 3.37 16.42; C156 8.12 -1.59 19.18; O157 8.55 -0.64 18.27; H158 8.53 -1.38 20.17; H159 7.03 -1.58 19.26; H160 8.43 -2.60 18.89; C161 12.41 0.79 17.40; O162 11.04 0.73 17.19; H163 12.95 0.11 16.73; H164 12.66 0.51 18.43; H165 12.78 1.81 17.22"}}], "not_searched": ["No further reaction was searched, since in the learned potential the precursor reacts freely with the face itself."], "rates": {"celsius": [150, 250, 350], "gas_pressure_Pa": 10, "log10_collisions_with_a_site_per_second": [4.1, 4.1, 4.1], "the_whole_molecule": {"vibrations": "estimated", "entropy_of_adsorption_J_per_mol_K_at_250_C_and_1_bar": -292, "desorption": {"log10_prefactor_per_second_at_250_C": 23.2, "arrhenius_activation_energy_eV_at_250_C": {"r²SCAN+rVV10": 1.1}, "log10_rate_constant_per_second": {"r²SCAN+rVV10": [10.0, 12.6, "at once"], "rev-vdW-DF2": ["at once", "at once", "at once"], "optB88-vdW": [11.5, "at once", "at once"]}}, "log10_share_of_sites_taken_if_it_did_not_react": {"r²SCAN+rVV10": [-5.9, -8.5, -10.2], "rev-vdW-DF2": [-10.4, -12.1, -13.2], "optB88-vdW": [-7.4, -9.7, -11.2], "spread": [4.5, 3.6, 3.0]}}, "reactions": [{"equation": "HfCp(OMe)₃ → C₈H₁₃HfO₃* + H*, by C–H scission", "note": "By r²SCAN+rVV10 at 150 °C its H could return within a second, so its rate holds only if that H is carried off.", "vibrations": "estimated", "over_its_transition_state_from_the_bound_molecule": {"log10_prefactor_per_second_at_250_C": 13.5, "arrhenius_activation_energy_eV_at_250_C": {"r²SCAN+rVV10": 0.36, "rev-vdW-DF2": 0.27, "optB88-vdW": 0.53}, "log10_rate_constant_per_second": {"r²SCAN+rVV10": [9.2, 10.0, 10.6], "rev-vdW-DF2": [10.2, 10.8, 11.3], "optB88-vdW": [7.2, 8.4, 9.2], "spread": [3.0, 2.4, 2.1]}}, "log10_reverse_rate_constant_per_second": {"r²SCAN+rVV10": [2.9, 4.7, 6.0], "rev-vdW-DF2": [3.1, 4.9, 6.1], "optB88-vdW": [3.0, 4.8, 6.0], "spread": [0.2, 0.2, 0.1]}, "log10_chance_that_a_colliding_molecule_reacts_before_it_leaves": {"r²SCAN+rVV10": [-0.9, -2.5, -3.7], "rev-vdW-DF2": [-4.3, -5.3, -6.0], "optB88-vdW": [-4.3, -5.4, -6.1], "spread": [3.4, 2.9, 2.4]}, "log10_rate_per_site_per_second": {"r²SCAN+rVV10": [3.3, 1.6, 0.4], "rev-vdW-DF2": [-0.1, -1.2, -1.9], "optB88-vdW": [-0.2, -1.3, -2.0], "spread": [3.5, 2.9, 2.4]}}]}}, "on_the_layer_with_one_molecule_missing": {"the_layer_alone": {"room_above_the_roomiest_site_Å": 4.9, "work_function_eV": 4.07, "dipole_e_Å": 0.94}, "binding": {"value": {"quantity": "adsorption energy of the whole precursor, which is negative where it binds", "eV": {"r²SCAN+rVV10": -1.94, "optB88-vdW": -1.54, "rev-vdW-DF2": -1.37}, "agreement": "The slab's 3 methods with dispersion agree on the sign, and span 0.57 eV, or 29% of r²SCAN+rVV10's value."}, "held_by": "bonding of its O to the face's Ru and bonding of its Hf to the face's Ru", "shortest_distances_Å": {"its Hf to the face's Ru": 3.12, "its O to the face's Ru": 2.15}, "height_of_its_Hf_above_the_undisturbed_layer's_highest_heavy_atom_Å": 0.6, "bader_charge_of_the_bound_molecule_e": -0.12}, "reactions": [{"sort": "scission of one of its C–H bonds", "equation": "HfCp(OMe)₃ → C₈H₁₃HfO₃* + H*, by C–H scission", "outcome": "DFT converged a saddle, which in the learned potential leads from the whole precursor to the products. On the way in between the inhibitors, the potential found no hump that lay above both its own top of the reaction and a level 1.1 eV under the gas.", "values": [{"quantity": "energy of the saddle, from the layer and the gas apart", "eV": {"r²SCAN+rVV10": -1.69, "optB88-vdW": -1.01, "rev-vdW-DF2": -1.03}, "agreement": "The slab's 3 methods with dispersion agree on the sign, and span 0.68 eV, or 40% of r²SCAN+rVV10's value."}, {"quantity": "barrier, from the bound precursor to the saddle", "eV": {"r²SCAN+rVV10": 0.25, "optB88-vdW": 0.53, "rev-vdW-DF2": 0.34}, "agreement": "The slab's 3 methods with dispersion span 0.28 eV, or 112% of r²SCAN+rVV10's value."}, {"quantity": "that top less the same reaction's on the clean face, each from its own reactants apart, in its own cell and at its own best site, which needn't be the same one", "eV": {"r²SCAN+rVV10": 0.79, "optB88-vdW": 0.8, "rev-vdW-DF2": 0.81}, "agreement": "The slab's 3 methods with dispersion agree on the sign, and span 0.02 eV, or 3% of r²SCAN+rVV10's value."}, {"quantity": "reaction energy with all the products on the surface, from the layer and the gas apart", "eV": {"r²SCAN+rVV10": -2.72, "optB88-vdW": -2.07, "rev-vdW-DF2": -2.07}, "agreement": "The slab's 3 methods with dispersion agree on the sign, and span 0.65 eV, or 24% of r²SCAN+rVV10's value."}], "states": [{"state": "the reaction's top", "energy_eV": -1.69, "lengths_Å": {"C132–H137": 1.32, "H137–Ru89": 1.69, "C132–Ru89": 2.14}, "height_of_its_Hf_above_the_undisturbed_layer's_highest_heavy_atom_Å": 0.3, "bonded_neighbours_Å": {"Ru89": "H137 1.69, C132 2.14, 9 Ru at 2.62 to 2.73", "C132": "H137 1.32, C128 1.45, C131 1.46, Ru89 2.14, Ru85 2.43", "H137": "C132 1.32, Ru89 1.69"}, "bader_charges_e": {"Ru89": 0.05, "C132": -0.26, "H137": 0.01}, "work_function_eV": 3.33, "dipole_e_Å": 1.56}, {"state": "the products on the surface", "energy_eV": -2.72, "lengths_Å": {"C132–H137": 2.88, "H137–Ru89": 1.9, "C132–Ru89": 2.19}, "height_of_its_Hf_above_the_undisturbed_layer's_highest_heavy_atom_Å": 0.5, "bonded_neighbours_Å": {"Ru89": "H137 1.90, C132 2.19, 9 Ru at 2.58 to 2.79", "C132": "C128 1.45, C131 1.45, Ru89 2.19, Ru85 2.26, Hf127 2.56", "H137": "Ru94 1.86, Ru89 1.90, Ru93 1.90"}, "bader_charges_e": {"Ru89": 0.18, "C132": -0.4, "H137": -0.29}, "work_function_eV": 3.31, "dipole_e_Å": 1.58}], "positions_Å": {"the reaction's top": "Ru76 -1.30 0.75 12.38; Ru81 -2.74 3.13 12.36; Ru85 0.04 3.15 12.38; Ru89 1.31 5.47 12.39; Hf127 -1.27 2.43 14.83; C128 1.29 3.40 14.83; C129 0.71 3.14 16.10; C130 -0.30 4.14 16.31; C131 -0.35 4.96 15.19; C132 0.69 4.58 14.24; H133 2.19 2.89 14.48; H134 1.01 2.37 16.80; H135 -0.93 4.22 17.19; H136 -1.00 5.82 15.05; H137 1.49 5.62 14.06; C138 -0.50 -0.62 15.12; O139 -0.43 0.59 14.39; H140 -0.01 -0.49 16.09; H141 -1.54 -0.92 15.27; H142 0.03 -1.42 14.58; C143 -4.31 2.78 15.00; O144 -3.10 3.32 14.51; H145 -5.18 3.16 14.42; H146 -4.46 3.09 16.04; H147 -4.33 1.69 14.94; C148 -2.75 0.82 17.32; O149 -2.06 1.56 16.37; H150 -3.66 0.38 16.90; H151 -2.13 0.00 17.71; H152 -3.04 1.46 18.17"}}], "not_searched": ["No further reaction was searched, since in the learned potential the precursor reacts freely with the face itself."], "rates": {"celsius": [150, 250, 350], "gas_pressure_Pa": 10, "log10_collisions_with_a_site_per_second": [4.1, 4.1, 4.1], "the_whole_molecule": {"vibrations": "estimated", "entropy_of_adsorption_J_per_mol_K_at_250_C_and_1_bar": -290, "desorption": {"log10_prefactor_per_second_at_250_C": 23.0, "arrhenius_activation_energy_eV_at_250_C": {"r²SCAN+rVV10": 1.86, "rev-vdW-DF2": 1.29, "optB88-vdW": 1.46}, "log10_rate_constant_per_second": {"r²SCAN+rVV10": [0.9, 5.1, 8.0], "rev-vdW-DF2": [7.7, 10.6, 12.6], "optB88-vdW": [5.6, 8.9, 11.2], "spread": [6.8, 5.5, 4.6]}}, "log10_share_of_sites_taken_if_it_did_not_react": {"r²SCAN+rVV10": [0.0, -1.1, -3.9], "rev-vdW-DF2": [-3.5, -6.5, -8.5], "optB88-vdW": [-1.5, -4.8, -7.1], "spread": [3.5, 5.4, 4.6]}}, "reactions": [{"equation": "HfCp(OMe)₃ → C₈H₁₃HfO₃* + H*, by C–H scission", "vibrations": "estimated", "over_its_transition_state_from_the_bound_molecule": {"log10_prefactor_per_second_at_250_C": 12.7, "arrhenius_activation_energy_eV_at_250_C": {"r²SCAN+rVV10": 0.13, "rev-vdW-DF2": 0.22, "optB88-vdW": 0.41}, "log10_rate_constant_per_second": {"r²SCAN+rVV10": [11.1, 11.4, 11.6], "rev-vdW-DF2": [10.1, 10.6, 10.9], "optB88-vdW": [7.8, 8.7, 9.4], "spread": [3.3, 2.7, 2.2]}}, "log10_reverse_rate_constant_per_second": {"r²SCAN+rVV10": [0.1, 2.3, 3.9], "rev-vdW-DF2": [-0.1, 2.2, 3.8], "optB88-vdW": [-0.3, 2.1, 3.7], "spread": [0.4, 0.2, 0.2]}, "log10_chance_that_a_colliding_molecule_reacts_before_it_leaves": {"r²SCAN+rVV10": [0.0, 0.0, 0.0], "rev-vdW-DF2": [0.0, -0.3, -1.7], "optB88-vdW": [0.0, -0.4, -1.8], "spread": [0.0, 0.4, 1.8]}, "log10_rate_per_site_per_second": {"r²SCAN+rVV10": [4.1, 4.1, 4.1], "rev-vdW-DF2": [4.1, 3.8, 2.4], "optB88-vdW": [4.1, 3.7, 2.2], "spread": [0.0, 0.4, 1.9]}}]}}, "run_times": ["annealing of the layer with the learned potential PET-MAD and D3(BJ), 2 runs (126 to 139 atoms): 431 to 497 s each on 16 vCPUs (AMD EPYC).", "search for the precursor's poses on the layer with the learned potential PET-MAD and D3(BJ), 2 runs (152 to 165 atoms): 813 to 1,036 s each on 16 vCPUs (AMD EPYC).", "search for the precursor's reaction in the layer with the learned potential PET-MAD and D3(BJ), 2 runs (152 to 165 atoms): 2,760 to 2,952 s each on 16 vCPUs (AMD EPYC).", "r²SCAN+rVV10 relaxation of a molecule in the DFT code, with the learned potential PET-MAD choosing the steps (26 atoms): 70 s on 16 vCPUs (AMD EPYC).", "r²SCAN+rVV10 single point of a molecule in the DFT code, with a search for lower electronic states (26 atoms): 55 s on 16 vCPUs (AMD EPYC).", "r²SCAN+rVV10 relaxation, with the learned potential PET-MAD choosing the steps, 9 runs (126 to 165 atoms): 87 to 697 s each on 16 vCPUs (AMD EPYC, Intel Xeon).", "anneals by molecular dynamics, and relaxations with a learned potential, and not DFT, 6 runs (152 to 165 atoms): 172 to 235 s each on one shared H100.", "r²SCAN+rVV10 single point, with a search for lower electronic states, 8 runs (126 to 165 atoms): 1,448 to 2,691 s each on 16 vCPUs (AMD EPYC, Intel Xeon).", "r²SCAN+rVV10 search for a saddle in the DFT code, with the learned potential PET-MAD choosing the steps, 4 runs (152 to 165 atoms): 413 to 1,789 s each on 16 vCPUs (AMD EPYC).", "rev-vdW-DF2 single point, with a search for lower electronic states, 8 runs (126 to 165 atoms): 727 to 2,421 s each on 16 vCPUs (AMD EPYC, Intel Xeon).", "optB88-vdW single point, with a search for lower electronic states, 8 runs (126 to 165 atoms): 737 to 1,582 s each on 16 vCPUs (AMD EPYC, Intel Xeon).", "rev-vdW-DF2 single point of a molecule in the DFT code, with a search for lower electronic states (26 atoms): 46 s on 16 vCPUs (AMD EPYC).", "optB88-vdW single point of a molecule in the DFT code, with a search for lower electronic states (26 atoms): 306 s on 16 vCPUs (Intel Xeon)."]}